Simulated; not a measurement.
{"formula": "Si2SeS3", "space_group": "Cm", "property": "vacancy", "of": {"defect": "Se vacancy", "charge": 0}, "method": {"name": "r²SCAN+rVV10 supercell, relaxed in a fixed cell", "program": "dft", "known_error": "In 25 pure metals the vacancy's energy was 0.3 eV from the measured one on average and up to 1.1 eV off, and five vacancies other than O's in compounds with a gap were 0.2 to 1.1 eV too low; no alloy or metallic compound was checked, and of magnetic compounds only two oxides, whose O vacancies were 0.3 and 0.9 eV too high."}, "notes": ["It is in a supercell of 60 atoms that repeats every 11.2 Å.", "In the compound the chemical potential of Se is at most its element's, and wherever it is lower, the vacancy costs less by as much.", "Only the neutral defect was calculated, though in a crystal with a gap a charged one may cost less.", "The remaining notes are on the crystal's structure and ground state.", "The gap in r²SCAN+rVV10 is typically 20 to 30% too narrow, by our tests."], "structure": {"cell": {"a": 11.173, "b": 5.597, "c": 5.618, "beta": 119.97}, "sites": [["Si", "4b", 0, 0.2472, 0], ["Se", "2a", 0.3722, 0, 0.6461], ["S", "2a", 0.1181, 0, 0.9115], ["S", "2a", 0.6164, 0, 0.3186], ["S", "2a", 0.8865, 0, 0.1012]], "relaxed_in": "r²SCAN+rVV10", "starting_structure": "a calculated one from the Open Quantum Materials Database"}, "values": {"formation_energy_with_its_atom_put_in_its_element_eV": 2.14, "the_same_with_no_atom_moved_eV": 3.22, "element_as": "trigonal Se (space group P3_121)", "change_of_net_moment_muB": 0.0}, "ground_state": {"method": "r²SCAN+rVV10", "program": "dft", "energy_above_hull_meV_per_atom": 13, "magnetic_order": "none"}, "notes_on_the_results": {"notes": ["Relaxing moves the nearest atoms: 2 Si by 0.07 Å outwards. The only distance that shortens by 0.4 Å or more, to under 3.6 Å, is Si–Si, from 2.83 to 2.29 Å.", "The crystal's gap in r²SCAN+rVV10 is 2.79 eV, and the vacancy leaves no level deep in it, and no free electrons or holes. Its filled levels lie in the valence band or near it, so any electrons that it frees lie that low, which doesn't rule out a deep donor.", "A learned potential (PET-OMat) gave DFT its first guess, and found no other low minimum by pushing the atoms around this vacancy. From the undistorted crystal, DFT reached the same energy."]}, "run_times": {"this_property": ["The learned potential PET-OMat, relaxations of a supercell with a vacancy (59 atoms, 1 defect position): 48 s on 16 vCPUs (AMD EPYC).", "r²SCAN+rVV10 relaxation in a fixed cell, 3 runs (5 k-points): from 13 s (59 atoms, 6 steps) to 27 s (60 atoms, 7 steps) on 16 vCPUs, summing to 67 s.", "r²SCAN+rVV10 single point, 6 runs (59 atoms): from 7 s (5 k-points) to 38 s (5 k-points, spin-polarised) on 16 vCPUs, summing to 2.4 min.", "r²SCAN+rVV10 single point, 2 runs (6 atoms): 9 s (50 k-points) and 13 s (120 k-points) on 4 vCPUs (Intel Xeon).", "Together these used 70 vCPU-minutes.", "Its runs, timed or not, include those on the perfect crystal, but not any shared ones behind its element's energy."]}}